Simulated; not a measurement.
{"material": "amorphous SiO₂/largely crystalline HfO₂ with an oxide layer of 75% Zr and 25% Sr", "family": "dipole layers between amorphous silica and largely crystalline hafnia", "design": {"dopant": "Sr", "codopant": "Zr", "share": 75}, "added_cations_1e14_per_cm2": {"Sr": 1.81, "Zr": 5.44}, "method": "Learned potentials made this structure. NEP89 quenched the two films, and PET-MAD relaxed them, and then, with every mass set to 25 u, melted the middle of the stack at 5000 K, held it at 3200 K for 4.5 ps, cooled it to 1400 K in 9 ps and then to 100 K, and relaxed it. r²SCAN at 500 eV (PAW, Γ point, dipole correction) then relaxed it for up to 12 steps, towards 0.12 eV/Å. Atoms tagged 0 stayed where the potentials put them, and those tagged 2 moved as one body. The undoped stacks' and crystalline oxides' values were calculated beforehand in the DFT code, with the same PAW files. A threshold shift is the vacuum step of a blank, which is the same stack with a layer of HfO₂, less this stack's.", "check_against_measurements": "This method missed its check: for six elements, differences between mean shifts were 0.32 V off, where 0.25 was allowed and predicting no change gives 0.44. That supports a large change's direction, and not its size. The other quantities are unchecked. Measured with Sr alone, in other stacks: the most negative of five caps of unknown dose (Kirsch et al., Applied Physics Letters, 2008), whose shifts were 0.25 to 0.6 V in size (Sivasubramani et al., VLSI Symposium 2007). No measured shift was compared for Zr.", "limits": "There is no silicon channel, gate metal or fixed charge, and the layer was put at the interface by hand. The potentials have no explicit long-range electrostatics. PET-MAD's energies favour large dipoles more than r²SCAN's do, so it probably exaggerates differences between layers. The slab's free faces can set its gap. The melt's height is fixed by an assumed volume for each oxide, which the added thickness mostly repeats.", "note": "This is one small glass. Its step scatters from glass to glass by 0.6 to 1.2 V, depending on the layer, so only the mean of many is a prediction. A state's shares are as the DFT code divides it among the atoms, and another division would give other shares.", "zero_of_the_shifts": "The blank only adds HfO₂ to HfO₂, which should shift nothing, yet its vacuum step lies 0.26 ± 0.05 V from that of the stack with no layer, for an unknown cause. So the zero of these shifts is unsure by about that much, and those from the blank were mostly more negative than the measured ones.", "threshold_shift_of_all_cells_V": {"mean": -0.429, "standard_error": 0.064, "cells": 127, "mean_from_the_stack_with_no_layer": -0.161}, "r2SCAN": {"vacuum_step_hafnia_less_silica_eV": -1.522, "slab_gap_eV": 4.049, "highest_filled_state_shares": {"Si": 0.04, "O": 0.93, "Hf": 0.0, "Zr": 0.0, "Sr": 0.02}, "lowest_empty_state_shares": {"Si": 0.0, "O": 0.46, "Hf": 0.54, "Zr": 0.0, "Sr": 0.0}, "threshold_shift_V": -0.018, "largest_force_left_eV_per_angstrom": 0.118, "dopants": {"Sr": {"effective_coordination_number": 4.83, "oxygen_bond_angstrom": 2.5, "share_of_its_oxygens_on_Si": 0.5, "share_of_its_oxygens_on_Hf": 0.5}, "Zr": {"effective_coordination_number": 5.53, "oxygen_bond_angstrom": 2.097, "share_of_its_oxygens_on_Si": 0.5, "share_of_its_oxygens_on_Hf": 0.46}}, "Si_O_Si_bridges": 41, "oxygens_on_one_Si": 14, "O_O_bonds": 0}, "structure_from_the_learned_potentials": {"cell_angstrom": [10.5, 10.5, 30.0], "elements": "Si O Si O O O O Si Si Si O Si Si O O O O O Si O O O Si Si O O Si O O Si Si O Si O O O O O Si O O Si O O O O O Si Si O O O O Si Si O O O O O O Si Si O O O O Si O Si O O O Hf Hf O Hf Hf O Hf Hf O O O O O O O O O Hf Hf Hf O O O O O O O Hf Hf Hf Hf O O O O Hf O O O Hf O O Hf O O O O O Hf O O O O O Hf O O O O Hf O Hf Hf Hf Hf O O O O O Hf Zr O O O O O O Zr Sr O Zr Sr O Zr O O O O O Zr O Zr", "tags": "1111100100001101100111010101011000010011100001010010110000011100101110112221112112112111112221111212111212121111121222121121221211121111121112211111111111111111111111", "positions_angstrom": [[7.426, 6.938, 10.052], [0.12, 10.22, 12.531], [1.367, 4.285, 10.82], [4.953, 9.533, 11.351], [7.187, 0.291, 10.091], [4.228, 0.771, 6.271], [3.615, 0.023, 8.626], [10.48, 6.96, 10.332], [8.544, 1.323, 6.387], [1.654, 8.799, 6.891], [7.317, 7.693, 6.368], [6.32, 3.353, 6.423], [8.252, 4.734, 14.435], [7.21, 3.455, 10.358], [10.498, 6.438, 8.812], [8.17, 4.374, 12.829], [0.61, 5.736, 11.165], [3.289, 8.769, 6.722], [4.272, 9.977, 7.241], [6.581, 8.269, 9.94], [0.803, 3.275, 11.864], [7.58, 3.572, 15.311], [1.027, 1.058, 6.102], [5.841, 3.229, 9.442], [3.034, 5.487, 8.288], [4.874, 2.357, 10.468], [7.544, 6.204, 7.011], [8.921, 7.247, 10.587], [8.376, 9.32, 8.251], [4.706, 2.582, 12.087], [10.318, 9.217, 13.822], [3.107, 3.1, 7.397], [0.102, 6.146, 7.233], [7.594, 2.522, 5.838], [7.888, 10.376, 5.971], [0.4, 7.769, 13.515], [9.104, 5.886, 6.704], [1.35, 9.315, 8.433], [4.336, 0.054, 13.73], [9.762, 0.019, 10.13], [0.758, 8.334, 10.775], [2.081, 4.222, 7.932], [1.308, 1.248, 7.708], [0.946, 4.78, 6.925], [2.177, 1.953, 5.324], [3.437, 3.153, 12.893], [8.712, 1.345, 8.031], [6.492, 9.544, 10.922], [7.343, 9.203, 6.971], [6.665, 4.953, 6.431], [2.977, 4.677, 10.842], [1.139, 9.95, 5.844], [5.092, 1.214, 12.849], [3.805, 5.535, 9.726], [8.544, 0.18, 9.155], [5.803, 9.532, 7.363], [6.145, 2.661, 7.902], [0.892, 7.412, 6.583], [7.179, 6.339, 8.59], [8.807, 8.981, 14.372], [1.246, 3.77, 9.261], [7.068, 4.416, 11.672], [2.012, 0.276, 8.819], [4.918, 3.121, 5.586], [6.875, 5.93, 11.187], [10.025, 1.533, 5.742], [1.714, 0.372, 10.425], [0.478, 9.926, 10.969], [5.159, 4.696, 9.385], [3.613, 2.255, 6.097], [3.933, 7.005, 10.349], [7.356, 9.145, 12.238], [2.128, 9.734, 22.827], [9.134, 8.063, 23.957], [0.394, 5.626, 22.349], [0.464, 6.444, 20.312], [9.205, 2.731, 21.826], [8.029, 4.203, 19.113], [9.143, 4.636, 22.854], [3.092, 7.036, 16.93], [5.27, 8.03, 20.057], [7.384, 6.818, 24.085], [4.549, 6.171, 15.715], [7.408, 3.68, 21.196], [5.632, 1.67, 23.531], [0.628, 0.049, 17.76], [8.873, 10.08, 19.166], [7.404, 2.411, 18.183], [1.993, 7.647, 18.491], [4.365, 2.481, 17.754], [3.875, 0.335, 23.364], [7.376, 0.334, 23.376], [5.631, 8.071, 23.95], [3.272, 8.738, 16.007], [3.858, 3.76, 21.291], [7.147, 8.606, 20.361], [3.839, 6.619, 20.497], [3.886, 9.257, 24.667], [9.212, 2.152, 19.822], [9.134, 1.666, 23.547], [0.172, 0.633, 19.588], [3.003, 3.481, 16.613], [3.982, 1.017, 19.359], [3.894, 5.629, 22.347], [3.753, 9.34, 20.248], [2.133, 1.67, 23.529], [4.996, 7.401, 18.055], [2.123, 7.164, 22.15], [6.247, 6.457, 16.64], [3.852, 1.254, 21.573], [1.75, 2.062, 16.119], [9.433, 7.439, 18.259], [2.133, 2.71, 21.72], [5.644, 4.643, 22.844], [5.633, 1.991, 19.982], [0.373, 0.332, 23.374], [5.625, 7.163, 22.145], [3.884, 6.816, 24.088], [2.336, 5.059, 17.692], [0.38, 9.252, 24.676], [6.729, 8.378, 16.195], [7.323, 0.853, 19.501], [7.374, 9.256, 24.676], [3.801, 0.673, 15.147], [2.143, 4.64, 22.846], [0.384, 6.812, 24.094], [7.837, 5.98, 20.276], [7.399, 5.627, 22.347], [0.4, 3.761, 21.319], [4.71, 3.662, 15.439], [9.73, 4.575, 18.3], [5.633, 9.736, 22.815], [6.214, 2.765, 16.553], [5.832, 10.237, 18.628], [0.47, 6.083, 18.247], [9.016, 7.997, 20.152], [5.555, 2.766, 21.816], [2.13, 8.066, 23.956], [2.064, 1.707, 19.737], [6.717, 4.85, 17.709], [0.349, 1.248, 21.609], [9.137, 7.16, 22.149], [9.128, 9.73, 22.83], [2.107, 8.112, 20.39], [3.872, 7.975, 12.117], [1.112, 6.784, 16.196], [7.482, 1.122, 21.54], [0.408, 9.215, 20.424], [7.402, 6.148, 14.827], [2.775, 6.424, 13.215], [5.67, 3.931, 12.443], [5.175, 9.89, 16.571], [1.38, 1.94, 13.551], [2.348, 4.552, 14.881], [4.085, 4.988, 13.841], [9.096, 9.414, 16.782], [5.303, 7.015, 13.134], [6.929, 8.191, 13.908], [3.48, 10.455, 17.749], [6.43, 0.854, 16.165], [0.527, 10.048, 15.024], [9.826, 4.988, 14.659], [5.483, 9.537, 14.317], [2.038, 0.046, 16.326], [3.112, 9.72, 13.071], [0.974, 6.054, 14.33]]}, "structure_after_r2SCAN": {"cell_angstrom": [10.5, 10.5, 30.0], "elements": "Si O Si O O O O Si Si Si O Si Si O O O O O Si O O O Si Si O O Si O O Si Si O Si O O O O O Si O O Si O O O O O Si Si O O O O Si Si O O O O O O Si Si O O O O Si O Si O O O Hf Hf O Hf Hf O Hf Hf O O O O O O O O O Hf Hf Hf O O O O O O O Hf Hf Hf Hf O O O O Hf O O O Hf O O Hf O O O O O Hf O O O O O Hf O O O O Hf O Hf Hf Hf Hf O O O O O Hf Zr O O O O O O Zr Sr O Zr Sr O Zr O O O O O Zr O Zr", "tags": "1111100100001101100111010101011000010011100001010010110000011100101110112221112112112111112221111212111212121111121222121121221211121111121112211111111111111111111111", "positions_angstrom": [[7.458, 6.918, 10.055], [0.253, 10.214, 12.534], [1.433, 4.278, 10.826], [5.065, 9.527, 11.409], [7.201, 0.318, 10.09], [4.228, 0.771, 6.271], [3.615, 0.023, 8.626], [10.514, 6.938, 10.336], [8.544, 1.323, 6.387], [1.654, 8.799, 6.891], [7.317, 7.693, 6.368], [6.32, 3.353, 6.423], [8.466, 4.734, 14.356], [7.283, 3.465, 10.31], [10.498, 6.438, 8.812], [8.326, 4.424, 12.745], [0.701, 5.741, 11.158], [3.289, 8.769, 6.722], [4.272, 9.977, 7.241], [6.657, 8.276, 9.971], [0.904, 3.283, 11.904], [7.832, 3.544, 15.223], [1.027, 1.058, 6.102], [5.884, 3.238, 9.434], [3.034, 5.487, 8.288], [4.952, 2.358, 10.476], [7.544, 6.204, 7.011], [8.951, 7.163, 10.633], [8.376, 9.32, 8.251], [4.837, 2.559, 12.096], [10.566, 9.195, 13.825], [3.107, 3.1, 7.397], [0.102, 6.146, 7.233], [7.594, 2.522, 5.838], [7.888, 10.376, 5.971], [0.689, 7.766, 13.513], [9.104, 5.886, 6.704], [1.35, 9.315, 8.433], [4.55, 0.027, 13.737], [9.757, -0.008, 10.143], [0.758, 8.332, 10.759], [2.081, 4.222, 7.932], [1.308, 1.248, 7.708], [0.946, 4.78, 6.925], [2.177, 1.953, 5.324], [3.587, 3.14, 12.916], [8.712, 1.345, 8.031], [6.589, 9.553, 10.948], [7.343, 9.203, 6.971], [6.665, 4.953, 6.431], [3.039, 4.649, 10.823], [1.139, 9.95, 5.844], [5.265, 1.198, 12.839], [3.84, 5.53, 9.711], [8.544, 0.18, 9.155], [5.803, 9.532, 7.363], [6.145, 2.661, 7.902], [0.892, 7.412, 6.583], [7.179, 6.339, 8.59], [9.053, 8.944, 14.353], [1.265, 3.764, 9.27], [7.175, 4.411, 11.635], [2.012, 0.276, 8.819], [4.918, 3.121, 5.586], [6.864, 5.905, 11.164], [10.025, 1.533, 5.742], [1.721, 0.381, 10.417], [0.5, 9.922, 10.955], [5.188, 4.691, 9.356], [3.613, 2.255, 6.097], [4.007, 6.987, 10.362], [7.517, 9.184, 12.228], [2.497, 9.792, 22.786], [9.503, 8.121, 23.916], [0.764, 5.684, 22.308], [0.82, 6.492, 20.282], [9.57, 2.79, 21.795], [8.388, 4.216, 19.07], [9.513, 4.695, 22.814], [3.389, 7.02, 16.897], [5.622, 8.128, 19.992], [7.754, 6.876, 24.044], [4.847, 6.134, 15.72], [7.759, 3.72, 21.169], [6.002, 1.728, 23.49], [0.951, 0.043, 17.756], [9.211, 10.121, 19.17], [7.739, 2.423, 18.128], [2.333, 7.67, 18.457], [4.682, 2.519, 17.754], [4.244, 0.393, 23.323], [7.746, 0.392, 23.335], [6.001, 8.129, 23.91], [3.563, 8.728, 15.994], [4.225, 3.824, 21.243], [7.514, 8.591, 20.337], [4.212, 6.701, 20.453], [4.256, 9.315, 24.626], [9.552, 2.215, 19.785], [9.504, 1.725, 23.506], [0.508, 0.67, 19.563], [3.268, 3.466, 16.619], [4.31, 1.054, 19.336], [4.264, 5.687, 22.306], [4.076, 9.419, 20.228], [2.503, 1.729, 23.488], [5.312, 7.455, 18.005], [2.492, 7.222, 22.11], [6.544, 6.465, 16.625], [4.205, 1.323, 21.544], [2.032, 2.039, 16.133], [9.785, 7.487, 18.218], [2.498, 2.774, 21.687], [6.014, 4.701, 22.803], [5.98, 2.019, 19.952], [0.743, 0.391, 23.333], [5.994, 7.221, 22.104], [4.254, 6.874, 24.047], [2.633, 5.062, 17.697], [0.749, 9.311, 24.635], [7.034, 8.376, 16.158], [7.654, 0.899, 19.465], [7.743, 9.314, 24.635], [4.074, 0.675, 15.161], [2.513, 4.699, 22.805], [0.754, 6.87, 24.053], [8.258, 5.989, 20.236], [7.769, 5.685, 22.306], [0.766, 3.819, 21.283], [4.961, 3.629, 15.421], [10.071, 4.591, 18.239], [6.003, 9.794, 22.774], [6.496, 2.779, 16.537], [6.166, 10.198, 18.656], [0.796, 6.106, 18.224], [9.389, 8.036, 20.118], [5.917, 2.82, 21.782], [2.5, 8.124, 23.915], [2.407, 1.761, 19.705], [7.061, 4.869, 17.675], [0.706, 1.312, 21.573], [9.507, 7.218, 22.108], [9.497, 9.788, 22.789], [2.468, 8.154, 20.347], [4.005, 7.939, 12.15], [1.395, 6.77, 16.179], [7.846, 1.158, 21.499], [0.777, 9.273, 20.404], [7.633, 6.135, 14.781], [2.994, 6.357, 13.22], [5.829, 3.885, 12.458], [5.465, 9.88, 16.558], [1.527, 1.929, 13.565], [2.598, 4.556, 14.934], [4.33, 4.954, 13.87], [9.375, 9.457, 16.763], [5.494, 7.05, 13.15], [7.16, 8.196, 13.89], [3.808, 10.487, 17.725], [6.7, 0.865, 16.189], [0.777, 10.041, 15.02], [10.043, 4.975, 14.578], [5.731, 9.552, 14.327], [2.336, 0.018, 16.31], [3.29, 9.686, 13.155], [1.214, 6.024, 14.32]]}, "run_times": ["melt and quench of 2 cells with the learned potential PET-MAD, 64 runs (166 atoms): 2,000 to 5,212 s each on 4 vCPUs (AMD EPYC, Intel Xeon).", "r²SCAN relaxation, 128 runs (166 atoms): 101 to 847 s each on 16 vCPUs (AMD EPYC, Intel Xeon).", "HSE06 single point, 4 runs (166 atoms): 490 to 643 s each on 16 vCPUs (AMD EPYC)."]}